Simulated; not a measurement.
{"formula": "Ce3BiO4Cl4", "space_group": "Pmm2", "property": "band gap", "method": {"name": "HSE06, without phonons or spin–orbit coupling", "program": "dft", "known_error": "We have no test on such magnets, and in our tests on 44 magnetic insulators of 3d metals HSE06 missed the measured gap by 0.7 eV on average."}, "notes": ["The least direct gap is taken within one spin.", "Spin–orbit coupling, which is left out, may narrow this gap.", "In our tests on 266 insulators with bismuth, it took 0.45 eV off the gap in the median, and up to 1.7.", "Coordinates of k are in the reciprocal axes of the conventional cell.", "The remaining notes are on the crystal's structure and ground state.", "r²SCAN+U can choose the wrong magnetic order, or give one to a crystal that really has none."], "caution": "The crystal's structure or ground state is in some doubt; see the notes after the results.", "values": {"band_gap_eV": 3.25, "gap_type": "indirect", "valence_top_at": "zone-boundary point k = (0, 0, 0.5)", "conduction_bottom_at": "zone-boundary point k = (0, 0.5, 0.5)", "least_direct_gap_eV": 3.28, "least_direct_gap_at": "zone-boundary point k = (0, 0.5, 0.5)", "band_gap_with_spin_orbit_eV": null, "sizes_of_the_largest_moments_within_atomic_spheres_μB": {"Ce": 0.94}}, "structure": {"cell": {"a": 4.022, "b": 8.081, "c": 7.061}, "sites": [["Ce", "1a", 0, 0, 0], ["Ce", "2h", 0.5, 0.2482, 0.3567], ["Bi", "1b", 0, 0.5, 0.0224], ["O", "1c", 0.5, 0, 0.1813], ["O", "1d", 0.5, 0.5, 0.1765], ["O", "2g", 0, 0.2572, 0.1771], ["Cl", "1a", 0, 0, 0.5337], ["Cl", "1b", 0, 0.5, 0.5338], ["Cl", "2h", 0.5, 0.2355, 0.8064]], "relaxed_in": "r²SCAN+U (U = 1 eV on Ce)", "starting_structure": "a calculated one, made by putting other elements into a structure from the Materials Project or the Crystallography Open Database and relaxing it with the learned potential PET-OMat"}, "ground_state": {"method": "r²SCAN+U", "program": "dft", "energy_above_hull_meV_per_atom": 0, "band_gap_eV": 1.49, "band_gap_with_spin_orbit_eV": 1.22, "magnetic_order": "ferromagnetic", "kind_of_order_is_decided_in_this_method": false}, "notes_on_the_results": {"notes": ["Both edges belong to the majority spin.", "HSE06 with spin–orbit coupling isn't set up here for magnets. The change that the coupling makes in r²SCAN+U would leave a gap of 2.99 eV, but what it does to this partly filled shell there needn't hold in HSE06.", "The remaining notes are on the crystal's structure and ground state.", "The magnetic order is undecided, since the lowest states are too close to rank with confidence.", "The gap depends on the order: in r²SCAN+U and on the same k-points, another state, with opposed spins and no net moment, has a gap that is 0.10 eV wider."]}, "run_times": {"this_property": ["HSE06 single point with band energies (12 atoms, 45 k-points, bands at 7 k-points, spin-polarised): 11 min on 16 vCPUs (Intel Xeon)."]}}